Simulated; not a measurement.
{"material": "A free film of tetragonal (P4₂/nmc) HfO2 with (101) faces, 5 layers of cations thick, at its crystal's own lattice, with 1 × (3 O replaced by 2 N) on each face of the cell", "series": ["A free film of tetragonal (P4₂/nmc) HfO2 with (101) faces, 5 layers of cations thick, at its crystal's own lattice, with both faces ended alike. What changes is the ending.", "A free film of HfO2 with faces that come from the fluorite cube's {111}, 5 layers of cations thick, at its crystal's own lattice, with 1 × (3 O replaced by 2 N) on each face of the cell. What changes is the phase and its face.", "A free film of a compound in the phase tetragonal (P4₂/nmc) with (101) faces, 5 layers of cations thick, at its crystal's own lattice, with 1 × (3 O replaced by 2 N) on each face of the cell. What changes is the compound."], "method": "Plane-wave PAW DFT in VASP 6.6.1, with static nuclei and a 600 eV cutoff, on a neutral periodic film of Hf20O34N4 with 14 Å of vacuum and a dipole correction. It was cut from the crystal's r²SCAN+rVV10 structure (indexed on a cell of 3.565, 3.565 and 5.157 Å at 90.0°, 90.0° and 90.0°), with a face of 7.131 × 7.212 Å at 60.4°. Energies are on a 1×2 k-mesh that is shifted off Γ. Levels are on a 2×2 one with Γ, which can miss a band's edge, and so are HSE06's energies, as differences from r²SCAN+rVV10's. One-shot HSE06 is HSE06's energy and levels on r²SCAN+rVV10's orbitals, without self-consistency. There is no vibrational energy, substrate or electrode. The learned potential PET-MAD, with an electrostatic term of ours, relaxed 623 arrangements of a face on 1 cut of the crystal, with the inside held, and then 79 whole films. It also relaxed 32 starts made from the forms that like films take at another thickness or strain, in a smaller cell or in a like compound. With steps from PET-MAD, r²SCAN+rVV10 relaxed 7 structures, and this is the lowest that keeps the phase. The others ended +0.21, -0.40, -0.44, -0.46, -0.47 and -0.65 eV from it. One that only DFT keeps may have little or no barrier against leaving its phase. No larger cell was searched, and no other phase unless this film or a like one fell into it. Every atom was free, with no symmetry. The other functionals' values are single points on that structure and on its crystal's. By our own marks, a film keeps its phase if at most a twentieth of its middle layers' bonds break, as few are new, and as vectors they lie within 0.3 Å of the crystal's on average, and keep 40% of the differences between their lengths. A bond that moves by over 1.2 Å counts as broken.", "known_errors": ["We have no measured energy for this sort of ending.", "The crystals' ionisation energies in HSE06, one-shot or self-consistent, against 9 from photoemission on oxides and GaN: 7% off on average (our mark is 10%), and 3 are too large in size; the changes between them are 71% off (mark 50%), and 24 of 27 go the right way. This missed our marks.", "A search with twice the effort, from another seed, found a lower form, by over 0.02 J/m², in 3 of 34 films with an ending or moved ions that keep their phase. The largest gain was 0.09 J/m², or 8% of their mean surface energy.", "The records give the forms so found, but a film with no such start may have missed as much.", "In PBEsol, Quantum ESPRESSO's energies for each area differ from VASP's by 1.1% on average, in 82 of our bare films.", "On average over the 348 of our bare HfO2 films that had both, one-shot HSE06 differs from self-consistent HSE06 by 0.3% in the energy for each area, +0.05 eV (+0.6%) in the ionisation energy and +0.13 eV (+2.5%) in the gap.", "Another code, our DFT code, with its own PAW files, puts the polar, antipolar and tetragonal crystals' r²SCAN+rVV10 energies over the monoclinic's within 2.1 meV per cation of VASP's, and within 3.5%."], "doubts": ["Some of these results are doubtful; see the notes after them."], "thickness_at_the_crystal's_density_nm": 1.47, "r²SCAN+rVV10_phase": "Of the 64 bonds that its middle has as cut, it has broken 0, and it has made 0 new. As vectors they lie 0.13 Å from the crystal's, and have 80% of the differences between their lengths. The coordination there is 6.9. So it keeps its phase. It is only metastable, as another film that was found lies 0.65 eV a cell (33 meV per cation) lower in r²SCAN+rVV10, at the same lattice. Of the 64 bonds that that one's middle has as cut, it has broken 9, and it has made 0 new. As vectors they lie 0.38 Å from the crystal's, and have 134% of the differences between their lengths. The coordination there is 6.2. So it has left its phase, as it was cut. Of the compound's crystals that we calculated, each turned and strained to fit, the nearest to its middle is polar orthorhombic (Pca2₁), with the atoms a root-mean-square 0.22 Å off, and the next is polar orthorhombic (Pmn2₁), at 0.28 Å. That is no close fit.", "energies": {"about": "The film's energy over that of its crystal and the gases, for the area of its two faces, so it's their mean. The cell takes up 4 NH3 and gives off 6 H2O, as free molecules at 0 K.", "surface_energy_J_per_m2": {"r²SCAN+rVV10": 3.417, "r²SCAN": 3.118, "PBEsol": 2.879, "LDA": 3.287, "one-shot HSE06": 2.828, "spread_as_percent_of_the_main_value": 17}, "the_compound's_usual_phase": "monoclinic (P2₁/c)", "the_film's_energy_over_that_phase's_crystal_and_the_gases_meV_per_cation": {"r²SCAN+rVV10": 1081.2, "r²SCAN": 1017.6, "PBEsol": 938.0, "LDA": 1031.8, "one-shot HSE06": 944.4}, "its_own_crystal's_part_of_that_meV_per_cation": {"r²SCAN+rVV10": 127.8, "r²SCAN": 147.5, "PBEsol": 134.8, "LDA": 114.6, "one-shot HSE06": 155.5}, "coverage": "2.24 × (3 O replaced by 2 N) per nm²", "energy_of_the_change_from_the_bare_film_eV": {"for": "each (3 O replaced by 2 N)", "r²SCAN+rVV10": 5.19, "r²SCAN": 5.03, "PBEsol": 4.568, "LDA": 5.05, "one-shot HSE06": 4.534, "methods_agree_on_the_sign": "yes"}}, "r²SCAN+rVV10_stress": {"about": "The film's stress beyond its crystal's, as the mean of its two faces. It's positive where a face would shrink, and x is along the cell's first axis.", "surface_stress_N_per_m": {"xx": 6.91, "yy": 3.22, "xy": 0.28}}, "levels_eV": {"the_top's_vacuum_over_the_bottom's": {"r²SCAN+rVV10": 0.1, "r²SCAN": 0.1, "PBEsol": 0.11, "LDA": 0.11}, "about_the_edges": "Against the vacuum beside each face. The film's own edges are its last filled and first empty levels, wherever in the film they lie. The crystal's edges are those of the bulk, placed by the mean potential at the middle layers' cations, so they leave out surface states and confinement.", "the_film's_own_edges": {"r²SCAN+rVV10": {"top": {"ionisation_energy": 6.34, "electron_affinity": 2.59}, "bottom": {"ionisation_energy": 6.24, "electron_affinity": 2.48}, "gap": 3.75}, "one-shot HSE06": {"top": {"ionisation_energy": 6.87, "electron_affinity": 2.13}, "bottom": {"ionisation_energy": 6.77, "electron_affinity": 2.03}, "gap": 4.74}}, "the_crystal's_edges": {"r²SCAN+rVV10": {"top": {"ionisation_energy": 7.7, "electron_affinity": 2.53}, "bottom": {"ionisation_energy": 7.6, "electron_affinity": 2.42}, "gap": 5.18}, "one-shot HSE06": {"top": {"ionisation_energy": 8.41, "electron_affinity": 2.06}, "bottom": {"ionisation_energy": 8.3, "electron_affinity": 1.96}, "gap": 6.35}}, "change_in_the_crystal's_ionisation_energy_from_the_bare_film_as_the_faces'_mean": {"r²SCAN+rVV10": -0.03, "one-shot HSE06": -0.02, "methods_agree_on_the_sign": "too close to tell"}}, "r²SCAN+rVV10_structure": {"about": "Coordinations are Hoppe's effective ones, with their weighted bond lengths. An anion's charge is Bader's, with its hydrogens'. A face's anions are those down to 1.2 Å under its outer layer of cations.", "space_group_within_0.05_A": "P1", "its_cut_leaves_two_like_faces": true, "the_crystal": {"coordination": 6.8, "bond_A": 2.143, "bader_charge_e": 2.68, "anions": ["8 O on 4 cations at 2.21 Å, -1.34 e"]}, "layers_of_cations_from_the_top": {"coordination": [5.5, 6.6, 6.9, 7.0, 5.6], "bond_A": [2.116, 2.151, 2.15, 2.173, 2.114], "bader_charge_e": [2.56, 2.65, 2.68, 2.65, 2.56]}, "spacings_between_them_A": [2.92, 2.943, 2.941, 2.897], "their_changes_from_the_crystal's_percent": [-0.4, 0.3, 0.3, -1.2], "each_face's_anions_and_any_foreign_ones_inside": {"top": ["1 N on 3 cations at 2.10 Å, -1.66 e", "1 O on 2 cations at 2.02 Å, -1.33 e", "2 O on 3 cations at 2.18 Å, -1.36 e", "3 O on 4 cations at 2.16 Å, -1.34 e"], "bottom": ["1 N on 3 cations at 2.10 Å, -1.66 e", "1 O on 2 cations at 2.01 Å, -1.32 e", "2 O on 3 cations at 2.17 Å, -1.36 e", "3 O on 4 cations at 2.17 Å, -1.34 e"], "inside": ["2 N on 4 cations at 2.14 Å, -1.68 e"]}, "cell_A": [[7.131, 0.0, 0.0], [3.565, 6.269, 0.0], [0.0, 0.0, 27.4]], "fractional_positions": {"N": "0.9593 0.5823 0.7445; 0.2788 0.9409 0.6303; 0.1515 0.7041 0.3576; 0.9679 0.0680 0.2555", "O": "0.5127 0.4745 0.7375; 0.9430 0.0792 0.7328; 0.4788 0.0798 0.7327; 0.1245 0.2537 0.6879; 0.6196 0.7272 0.6837; 0.1539 0.7268 0.6836; 0.7672 0.9616 0.6431; 0.7998 0.3662 0.6367; 0.3249 0.3752 0.6344; 0.9431 0.6067 0.5891; 0.4634 0.5868 0.5828; 0.9544 0.0527 0.5732; 0.5027 0.0454 0.5718; 0.1214 0.2678 0.5327; 0.6122 0.2710 0.5250; 0.1481 0.7077 0.5243; 0.6417 0.7164 0.5194; 0.7973 0.9273 0.4749; 0.2755 0.9342 0.4745; 0.8276 0.3707 0.4684; 0.3001 0.3836 0.4683; 0.4659 0.5884 0.4239; 0.9461 0.5932 0.4231; 0.4833 0.0408 0.4154; 0.9687 0.0623 0.4072; 0.6448 0.7086 0.3640; 0.1347 0.2707 0.3622; 0.5956 0.2748 0.3616; 0.7595 0.9224 0.3129; 0.3214 0.9233 0.3126; 0.8047 0.3968 0.3124; 0.4543 0.5728 0.2639; 0.9774 0.5730 0.2639; 0.4044 0.1957 0.2594", "Hf": "0.8045 0.8912 0.7161; 0.8062 0.4191 0.7152; 0.2730 0.4209 0.7150; 0.2824 0.9355 0.7031; 0.1163 0.2547 0.6087; 0.6136 0.7593 0.6077; 0.1377 0.7500 0.6070; 0.6270 0.2400 0.6000; 0.9660 0.5689 0.4997; 0.4609 0.5782 0.4993; 0.9632 0.0739 0.4992; 0.4687 0.0691 0.4955; 0.2950 0.4118 0.3944; 0.8029 0.3998 0.3927; 0.8093 0.8925 0.3888; 0.3007 0.8926 0.3884; 0.6496 0.7048 0.2911; 0.6511 0.2310 0.2838; 0.1219 0.2305 0.2836; 0.1231 0.7581 0.2829"}}, "notes_on_the_results": {"doubts": ["Any faces with which it leaves its phase are passed over, so its faces needn't be those that it has at other thicknesses.", "The bare film that its change counts from is only metastable, 0.09 J/m² over one that has left the phase, in r²SCAN+rVV10.", "No barrier towards the lower film was calculated, so this one may only rest on a shoulder on the way there."]}, "run_times": ["a crystal's r²SCAN+rVV10 relaxation in VASP, with steps from PET-MAD, 6 runs (12 atoms): 264 to 519 s each on 8 vCPUs (AMD EPYC).", "a search of the faces with the learned potential PET-MAD, 5 runs (58 to 60 atoms): 212 to 497 s each on 16 vCPUs (AMD EPYC).", "a film's r²SCAN+rVV10 relaxation in VASP, with steps from PET-MAD, 13 runs (58 to 60 atoms): 475 to 2,320 s each on 16 vCPUs (AMD EPYC, Intel Xeon).", "relaxations with the learned potential PET-MAD, 6 runs (58 to 60 atoms): 65 to 206 s each on 8 vCPUs (AMD EPYC, Intel Xeon).", "a film's single points in VASP, in r²SCAN+rVV10, r²SCAN, PBEsol and the LDA, with Bader's charges by critic2, 2 runs (58 to 60 atoms): 1,176 to 3,839 s each on 16 vCPUs (AMD EPYC).", "a film's one-shot HSE06 single point in VASP, after one in r²SCAN+rVV10, 2 runs (58 to 60 atoms): 1,180 to 3,479 s each on 16 vCPUs (AMD EPYC).", "a crystal's single points in VASP, in r²SCAN+rVV10, r²SCAN, PBEsol and the LDA, with Bader's charges by critic2, 2 runs (12 atoms): 244 to 288 s each on 8 vCPUs (AMD EPYC).", "a crystal's one-shot HSE06 single point in VASP, after one in r²SCAN+rVV10, 3 runs (12 atoms): 135 to 234 s each on 8 vCPUs (AMD EPYC).", "a crystal's r²SCAN+rVV10 relaxation in VASP, with steps from PET-MAD, 3 runs (12 to 24 atoms): 415 to 482 s each on 16 vCPUs (AMD EPYC).", "a crystal's single points in VASP, in r²SCAN+rVV10, r²SCAN, PBEsol and the LDA, with Bader's charges by critic2 (12 atoms): 176 s on 16 vCPUs (AMD EPYC).", "a molecule's r²SCAN+rVV10 relaxation in VASP, and its single points in the other functionals, 2 runs (3 to 4 atoms): 344 to 457 s each on 16 vCPUs (AMD EPYC, Intel Xeon)."]}